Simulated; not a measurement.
{"material": "amorphous SiO₂/largely crystalline HfO₂ with an oxide layer of 50% Lu and 50% Y", "family": "dipole layers between amorphous silica and largely crystalline hafnia", "design": {"dopant": "Lu", "codopant": "Y", "share": 50}, "added_cations_1e14_per_cm2": {"Lu": 3.63, "Y": 3.63}, "method": "Learned potentials made this structure. NEP89 quenched the two films, and PET-MAD relaxed them, and then, with every mass set to 25 u, melted the middle of the stack at 5000 K, held it at 3200 K for 4.5 ps, cooled it to 1400 K in 9 ps and then to 100 K, and relaxed it. r²SCAN at 500 eV (PAW, Γ point, dipole correction) then relaxed it for up to 12 steps, towards 0.12 eV/Å. Atoms tagged 0 stayed where the potentials put them, and those tagged 2 moved as one body. The undoped stacks' and crystalline oxides' values were calculated beforehand in the DFT code, with the same PAW files. A threshold shift is the vacuum step of a blank, which is the same stack with a layer of HfO₂, less this stack's.", "check_against_measurements": "This method missed its check: for six elements, differences between mean shifts were 0.32 V off, where 0.25 was allowed and predicting no change gives 0.44. That supports a large change's direction, and not its size. The other quantities are unchecked. No measured shift was compared for Lu. Measured with Y alone, in other stacks: −0.14 V for 0.1 nm of its oxide, and −0.22 V for 0.7 nm (Zheng et al., IEEE Transactions on Electron Devices, 2022).", "limits": "There is no silicon channel, gate metal or fixed charge, and the layer was put at the interface by hand. The potentials have no explicit long-range electrostatics. PET-MAD's energies favour large dipoles more than r²SCAN's do, so it probably exaggerates differences between layers. The slab's free faces can set its gap. The melt's height is fixed by an assumed volume for each oxide, which the added thickness mostly repeats.", "note": "This is one small glass. Its step scatters from glass to glass by 0.6 to 1.2 V, depending on the layer, so only the mean of many is a prediction. A state's shares are as the DFT code divides it among the atoms, and another division would give other shares.", "zero_of_the_shifts": "The blank only adds HfO₂ to HfO₂, which should shift nothing, yet its vacuum step lies 0.26 ± 0.05 V from that of the stack with no layer, for an unknown cause. So the zero of these shifts is unsure by about that much, and those from the blank were mostly more negative than the measured ones.", "threshold_shift_of_all_cells_V": {"mean": -0.373, "standard_error": 0.077, "cells": 128, "mean_from_the_stack_with_no_layer": -0.108}, "r2SCAN": {"vacuum_step_hafnia_less_silica_eV": -1.761, "slab_gap_eV": 4.039, "highest_filled_state_shares": {"O": 0.9, "Si": 0.02, "Hf": 0.01, "Lu": 0.07, "Y": 0.01}, "lowest_empty_state_shares": {"O": 0.39, "Si": 0.0, "Hf": 0.61, "Lu": 0.0, "Y": 0.0}, "threshold_shift_V": 0.745, "largest_force_left_eV_per_angstrom": 0.083, "dopants": {"Lu": {"effective_coordination_number": 5.49, "oxygen_bond_angstrom": 2.218, "share_of_its_oxygens_on_Si": 0.53, "share_of_its_oxygens_on_Hf": 0.58}, "Y": {"effective_coordination_number": 5.17, "oxygen_bond_angstrom": 2.257, "share_of_its_oxygens_on_Si": 0.44, "share_of_its_oxygens_on_Hf": 0.5}}, "Si_O_Si_bridges": 40, "oxygens_on_one_Si": 16, "O_O_bonds": 0}, "structure_from_the_learned_potentials": {"cell_angstrom": [10.5, 10.5, 29.0], "elements": "O Si O O O Si Si Si Si O O Si O O O O Si O O O O O O Si O Si O O O O O Si O O O O Si O O Si O O Si O Si Si O O O Si Si Si Si O Si Si O Si O O O Si Si O O O O O O O O O O Hf O O O Hf Hf Hf O O O Hf O O O O Hf Hf Hf Hf O Hf Hf O O O O O Hf Hf O O O Hf Hf Hf O O O O O O O Hf O O O O O O O Hf O O Hf Hf Hf O O Hf O O O O Hf O O O O O O Hf Lu Y Y Lu O O Y Lu O Y O O O O Lu O O O O O", "tags": "10011101111111000001100011010111011110101011100001010001110100000111000122221112212121111111212211222121222122221112111221121212211122112211221211111111111111111111", "positions_angstrom": [[8.831, 1.909, 15.977], [4.524, 10.298, 5.811], [1.972, 4.996, 6.357], [3.077, 10.387, 9.737], [1.563, 5.304, 10.616], [2.596, 3.22, 12.36], [3.104, 3.962, 6.927], [0.288, 6.29, 15.439], [6.131, 9.58, 11.042], [1.086, 8.64, 10.031], [8.443, 6.67, 12.566], [1.843, 9.92, 10.679], [3.058, 3.216, 10.79], [7.292, 3.173, 10.501], [4.598, 0.019, 7.449], [3.506, 0.895, 5.147], [0.924, 6.164, 6.822], [7.426, 4.479, 6.204], [9.435, 8.549, 8.521], [0.748, 4.76, 15.225], [8.891, 0.187, 9.794], [1.912, 10.171, 6.752], [0.801, 6.593, 8.391], [9.848, 1.529, 6.155], [0.383, 7.07, 14.01], [8.054, 7.019, 11.056], [3.828, 8.836, 5.586], [8.914, 1.7, 11.927], [4.62, 3.964, 6.26], [2.381, 9.438, 12.133], [4.15, 5.674, 10.751], [0.033, 7.662, 9.32], [3.237, 8.404, 8.105], [9.568, 9.712, 12.303], [5.746, 5.545, 13.023], [3.373, 4.598, 12.942], [3.699, 8.964, 13.005], [7.57, 10.186, 7.404], [6.549, 2.552, 12.994], [2.565, 8.672, 6.631], [0.75, 0.615, 10.883], [9.697, 3.078, 6.562], [7.291, 2.037, 11.686], [7.3, 8.439, 11.006], [5.204, 5.832, 16.163], [2.15, 1.126, 6.03], [9.974, 0.565, 7.468], [9.91, 5.659, 6.438], [6.497, 2.114, 6.791], [2.962, 4.726, 10.041], [7.138, 0.727, 6.22], [9.652, 0.403, 11.228], [8.919, 4.444, 6.91], [8.658, 4.427, 8.528], [4.135, 9.626, 8.734], [7.31, 4.415, 9.469], [5.415, 9.278, 9.612], [4.296, 5.893, 12.377], [6.092, 4.233, 8.406], [5.094, 9.361, 12.26], [2.488, 2.455, 6.926], [8.942, 10.105, 8.286], [6.124, 3.7, 6.863], [1.508, 7.546, 6.148], [8.492, 1.073, 5.376], [7.259, 5.839, 10.265], [6.643, 0.61, 11.16], [9.623, 6.912, 10.458], [3.309, 4.565, 8.392], [6.03, 0.002, 5.275], [0.724, 1.404, 5.298], [3.243, 2.108, 13.381], [3.588, 2.583, 22.035], [5.338, 3.7, 22.316], [0.092, 5.11, 21.834], [5.332, 5.071, 23.785], [5.315, 3.831, 20.242], [6.949, 10.372, 19.71], [6.927, 5.049, 19.684], [7.091, 1.117, 23.425], [7.089, 10.36, 21.844], [1.751, 9.014, 20.094], [1.837, 10.32, 23.797], [2.857, 1.056, 15.234], [7.086, 7.834, 22.026], [7.452, 6.684, 18.557], [2.106, 6.245, 19.407], [3.097, 0.805, 17.599], [5.506, 7.655, 18.362], [3.579, 10.312, 19.442], [1.618, 7.836, 18.317], [1.722, 2.315, 18.414], [3.577, 5.111, 21.834], [0.28, 5.156, 19.706], [8.842, 3.698, 22.319], [8.835, 5.073, 23.786], [5.382, 9.069, 20.082], [5.275, 6.382, 19.939], [8.844, 10.321, 23.796], [5.339, 10.321, 23.799], [5.336, 8.951, 22.326], [3.722, 4.986, 19.681], [3.585, 10.359, 21.842], [10.177, 6.841, 18.785], [0.091, 2.584, 22.036], [3.582, 6.362, 23.42], [1.839, 3.701, 22.322], [0.145, 10.343, 19.727], [0.09, 10.361, 21.838], [0.085, 7.835, 22.029], [5.342, 2.264, 23.845], [1.831, 7.514, 23.849], [9.228, 6.472, 16.014], [7.722, 1.157, 18.374], [3.375, 3.555, 18.23], [3.59, 1.114, 23.425], [0.04, 9.181, 18.018], [8.88, 4.25, 20.037], [5.916, 7.278, 16.304], [1.841, 2.263, 23.853], [5.336, 7.511, 23.847], [1.523, 2.433, 16.274], [9.142, 4.348, 13.67], [7.084, 6.364, 23.415], [3.696, 7.315, 12.919], [7.081, 5.11, 21.83], [7.716, 0.325, 16.515], [8.837, 8.952, 22.322], [0.091, 1.112, 23.426], [1.353, 6.918, 16.518], [5.948, 0.916, 16.177], [8.845, 7.854, 17.554], [7.093, 2.585, 22.032], [8.832, 7.514, 23.846], [8.826, 9.207, 15.833], [1.845, 3.824, 20.225], [1.834, 8.952, 22.323], [3.584, 7.834, 22.035], [3.582, 8.569, 18.212], [1.992, 0.99, 19.924], [1.835, 5.072, 23.796], [8.84, 2.264, 23.852], [8.813, 9.509, 20.188], [0.084, 6.366, 23.419], [7.688, 5.66, 14.232], [10.385, 2.716, 14.524], [8.902, 3.005, 17.915], [2.556, 4.421, 16.343], [0.433, 4.06, 18.052], [4.03, 2.768, 15.777], [0.074, 5.458, 12.281], [5.076, 3.572, 14.082], [4.532, 5.771, 17.701], [10.393, 9.283, 14.16], [10.324, 1.541, 18.765], [0.991, 0.602, 14.558], [6.293, 4.709, 15.643], [3.509, 9.742, 14.42], [5.237, 2.34, 17.629], [7.125, 9.164, 17.987], [5.218, 1.0, 19.369], [1.029, 3.4, 12.68], [3.939, 5.518, 15.232], [6.873, 3.778, 18.162]]}, "structure_after_r2SCAN": {"cell_angstrom": [10.5, 10.5, 29.0], "elements": "O Si O O O Si Si Si Si O O Si O O O O Si O O O O O O Si O Si O O O O O Si O O O O Si O O Si O O Si O Si Si O O O Si Si Si Si O Si Si O Si O O O Si Si O O O O O O O O O O Hf O O O Hf Hf Hf O O O Hf O O O O Hf Hf Hf Hf O Hf Hf O O O O O Hf Hf O O O Hf Hf Hf O O O O O O O Hf O O O O O O O Hf O O Hf Hf Hf O O Hf O O O O Hf O O O O O O Hf Lu Y Y Lu O O Y Lu O Y O O O O Lu O O O O O", "tags": "10011101111111000001100011010111011110101011100001010001110100000111000122221112212121111111212211222121222122221112111221121212211122112211221211111111111111111111", "positions_angstrom": [[8.989, 1.444, 15.627], [4.524, 10.298, 5.811], [1.972, 4.996, 6.357], [3.114, 10.375, 9.764], [1.639, 5.23, 10.554], [2.634, 2.992, 12.137], [3.104, 3.962, 6.927], [0.454, 5.825, 15.18], [6.165, 9.47, 10.982], [1.091, 8.617, 9.982], [8.485, 6.611, 12.583], [1.896, 9.83, 10.673], [3.124, 3.078, 10.587], [7.394, 3.033, 10.415], [4.598, 0.019, 7.449], [3.506, 0.895, 5.147], [0.924, 6.164, 6.822], [7.426, 4.479, 6.204], [9.435, 8.549, 8.521], [0.822, 4.28, 14.911], [8.947, 0.193, 9.782], [1.912, 10.171, 6.752], [0.801, 6.593, 8.391], [9.848, 1.529, 6.155], [0.578, 6.689, 13.808], [8.094, 6.934, 11.072], [3.828, 8.836, 5.586], [9.002, 1.54, 11.951], [4.62, 3.964, 6.26], [2.436, 9.194, 12.066], [4.246, 5.535, 10.665], [0.02, 7.648, 9.306], [3.237, 8.404, 8.105], [9.616, 9.505, 12.175], [5.801, 5.288, 12.908], [3.398, 4.364, 12.762], [3.771, 8.715, 12.913], [7.57, 10.186, 7.404], [6.675, 2.373, 12.906], [2.565, 8.672, 6.631], [0.831, 0.534, 10.93], [9.697, 3.078, 6.562], [7.394, 1.89, 11.592], [7.33, 8.339, 10.942], [5.32, 5.391, 15.909], [2.15, 1.126, 6.03], [9.974, 0.565, 7.468], [9.91, 5.659, 6.438], [6.497, 2.114, 6.791], [3.022, 4.64, 9.991], [7.138, 0.727, 6.22], [9.735, 0.267, 11.201], [8.919, 4.444, 6.91], [8.658, 4.427, 8.528], [4.135, 9.626, 8.734], [7.323, 4.345, 9.465], [5.426, 9.203, 9.565], [4.359, 5.669, 12.287], [6.092, 4.233, 8.406], [5.141, 9.234, 12.209], [2.488, 2.455, 6.926], [8.942, 10.105, 8.286], [6.124, 3.7, 6.863], [1.508, 7.546, 6.148], [8.492, 1.073, 5.376], [7.298, 5.721, 10.329], [6.705, 0.488, 11.077], [9.641, 6.848, 10.43], [3.309, 4.565, 8.392], [6.03, 0.002, 5.275], [0.724, 1.404, 5.298], [3.276, 1.848, 13.114], [3.873, 1.984, 21.675], [5.623, 3.101, 21.956], [0.376, 4.511, 21.474], [5.617, 4.472, 23.425], [5.596, 3.279, 19.873], [7.221, 9.858, 19.359], [7.218, 4.511, 19.329], [7.376, 0.518, 23.066], [7.374, 9.761, 21.484], [2.037, 8.464, 19.768], [2.122, 9.722, 23.438], [2.92, 0.741, 15.002], [7.371, 7.235, 21.666], [7.72, 6.189, 18.253], [2.38, 5.716, 19.109], [3.315, 0.358, 17.313], [5.787, 7.147, 18.087], [3.854, 9.806, 19.102], [1.934, 7.309, 18.0], [1.98, 1.824, 18.171], [3.862, 4.512, 21.474], [0.545, 4.675, 19.385], [9.127, 3.1, 21.959], [9.12, 4.475, 23.426], [5.664, 8.54, 19.758], [5.576, 5.853, 19.66], [9.129, 9.722, 23.436], [5.624, 9.723, 23.439], [5.621, 8.353, 21.966], [4.009, 4.478, 19.362], [3.87, 9.76, 21.482], [10.454, 6.39, 18.538], [0.376, 1.985, 21.677], [3.867, 5.763, 23.06], [2.124, 3.102, 21.962], [0.434, 9.8, 19.377], [0.375, 9.762, 21.478], [0.37, 7.236, 21.67], [5.627, 1.665, 23.485], [2.116, 6.915, 23.489], [9.433, 6.033, 15.812], [8.03, 0.632, 18.043], [3.616, 3.089, 17.911], [3.875, 0.516, 23.066], [0.415, 8.684, 17.648], [9.157, 3.71, 19.691], [6.125, 6.792, 15.99], [2.126, 1.665, 23.493], [5.621, 6.912, 23.488], [1.633, 1.974, 16.067], [9.174, 4.1, 13.405], [7.368, 5.765, 23.055], [3.791, 7.089, 12.831], [7.366, 4.511, 21.47], [7.907, -0.146, 16.179], [9.122, 8.353, 21.962], [0.376, 0.514, 23.066], [1.596, 6.296, 16.264], [6.138, 0.442, 15.886], [9.116, 7.426, 17.328], [7.378, 1.986, 21.672], [9.117, 6.915, 23.486], [9.085, 8.747, 15.6], [2.098, 3.272, 19.89], [2.119, 8.353, 21.963], [3.869, 7.236, 21.675], [3.86, 8.082, 17.886], [2.258, 0.442, 19.637], [2.12, 4.473, 23.436], [9.125, 1.666, 23.492], [9.097, 8.914, 19.782], [0.37, 5.767, 23.059], [7.739, 5.375, 14.112], [10.375, 2.334, 14.086], [9.207, 2.476, 17.567], [2.594, 3.996, 16.12], [0.702, 3.613, 17.738], [4.152, 2.34, 15.509], [0.107, 5.222, 12.088], [5.084, 3.268, 13.842], [4.753, 5.332, 17.466], [10.605, 8.921, 13.915], [10.593, 1.035, 18.498], [1.071, 0.304, 14.221], [6.359, 4.227, 15.416], [3.545, 9.375, 14.364], [5.457, 1.892, 17.289], [7.341, 8.666, 17.661], [5.498, 0.471, 19.005], [1.058, 3.153, 12.367], [4.011, 5.132, 15.04], [7.178, 3.263, 17.807]]}, "run_times": ["melt and quench of 2 cells with the learned potential PET-MAD, 64 runs (164 atoms): 2,047 to 5,212 s each on 4 vCPUs (AMD EPYC, Intel Xeon).", "r²SCAN relaxation, 128 runs (164 atoms): 135 to 1,045 s each on 16 vCPUs (AMD EPYC, Intel Xeon).", "HSE06 single point, 4 runs (164 atoms): 810 to 1,024 s each on 16 vCPUs (Intel Xeon)."]}